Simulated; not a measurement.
{"formula": "InTe", "space_group": "P-6m2", "property": "spin–orbit splittings at the band edges", "method": {"name": "r²SCAN with spin–orbit coupling", "program": "dft", "known_error": "In our tests on 11 semiconductors with no atom heavier than tellurium, r²SCAN's split-off energies were typically 5% under the measured ones (in Carrier and Wei, arXiv:cond-mat/0403409), while its gaps are usually too narrow, and its spin splittings have had only one test against measurement (Sakano et al., arXiv:1205.3005)."}, "notes": ["The bands, and so the gap, were made self-consistent with spin–orbit coupling, with no atom moved.", "The remaining notes are on the crystal's structure and ground state.", "Without spin–orbit coupling, a narrow gap in r²SCAN+rVV10 of a compound of Sb, Te, Hg or Tl can be too wide as well as too narrow."], "values": {"r²SCAN_gap_without_the_coupling_eV": 0.78, "r²SCAN_gap_with_the_coupling_eV": 0.69, "valence_top_at": "Γ", "conduction_bottom_at": "Γ", "valence_spin_splitting_meV": 0, "valence_spin_splitting_coefficient_α_eV_Å": "under 0.05", "conduction_spin_splitting_meV": 0, "conduction_spin_splitting_coefficient_α_eV_Å": "under 0.05"}, "measured": ["Measured on InTe (I4/mcm): band gap 0.22 eV (polycrystal, optical absorption).", "Measured on InTe (tetragonal TlSe-type, I4/mcm): band gap 0.4 eV (77 K, scanning tunnelling spectroscopy)."], "structure": {"cell": {"a": 4.312, "c": 17.774}, "sites": [["In", "2g", 0, 0, 0.0782], ["In", "2h", "1/3", "2/3", 0.4218], ["Te", "2g", 0, 0, 0.3443], ["Te", "2i", "2/3", "1/3", 0.1558]], "relaxed_in": "r²SCAN+rVV10", "starting_structure": "a guess, made by putting other elements into another crystal's structure, and relaxing or resizing it with learned potentials"}, "ground_state": {"method": "r²SCAN+rVV10", "program": "dft", "energy_above_hull_meV_per_atom": 0, "magnetic_order": "none"}, "notes_on_the_results": {"notes": ["Without the coupling, neither edge is a threefold level that lies clear of the other bands, so no split-off energy is given.", "Spins at the valence edge: the band's two branches lie within 1 meV of each other. Near Γ they have no splitting that is linear in k, or one with a coefficient under 0.05 eV Å.", "Spins at the conduction edge: the band's two branches lie within 1 meV of each other. Near Γ they have no splitting that is linear in k, or one with a coefficient under 0.05 eV Å."]}, "run_times": {"this_property": ["r²SCAN single point, 2 runs (8 atoms): 11 s (54 k-points) and 14 s (243 k-points) on 4 vCPUs (AMD EPYC).", "r²SCAN single point with band energies, 2 runs (8 atoms, 98 k-points): 12 s (bands at 11 k-points) and 27 s (bands at 62 k-points) on 4 vCPUs (AMD EPYC).", "r²SCAN+SOC single point with band energies (8 atoms, 98 k-points, with a search for the band edges over many further k-points): 33 s on 16 vCPUs (AMD EPYC).", "Together these used 13 vCPU-minutes."]}}